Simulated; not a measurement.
{"formula": "KCd(CO3)F", "space_group": "P-6c2", "property": "spin–orbit splittings at the band edges", "method": {"name": "r²SCAN with spin–orbit coupling", "program": "dft", "known_error": "In our tests on 11 semiconductors with no atom heavier than tellurium, r²SCAN's split-off energies were typically 5% under the measured ones (in Carrier and Wei, arXiv:cond-mat/0403409), while its gaps are usually too narrow, and its spin splittings have had only one test against measurement (Sakano et al., arXiv:1205.3005)."}, "notes": ["The bands, and so the gap, were made self-consistent with spin–orbit coupling, with no atom moved.", "Coordinates of k are in the reciprocal axes of the conventional cell.", "The remaining notes are on the crystal's structure and ground state.", "The gap in r²SCAN is typically 20 to 30% too narrow, by our tests."], "caution": "The crystal's structure or ground state is in some doubt; see the notes after the results.", "values": {"r²SCAN_gap_without_the_coupling_eV": 3.7, "r²SCAN_gap_with_the_coupling_eV": 3.7, "valence_top_at": "near k = (0.25, 0, 0)", "conduction_bottom_at": "Γ", "valence_spin_splitting_meV": 0, "conduction_spin_splitting_meV": 0, "conduction_spin_splitting_coefficient_α_eV_Å": "under 0.05"}, "measured": ["Measured on KCdCO3F (P-6m2): optical gap 5.11 eV (powder, diffuse reflectance).", "Measured on KCdCO3F (P-6m2): optical gap 5.46 eV (powder, UV-vis diffuse reflectance)."], "structure": {"cell": {"a": 5.124, "c": 8.9}, "sites": [["K", "2a", 0, 0, 0], ["Cd", "2d", "1/3", "2/3", 0.25], ["C", "2f", "2/3", "1/3", 0.25], ["O", "6k", 0.3858, 0.1308, 0.25], ["F", "2c", "1/3", "2/3", 0]], "relaxed_in": "r²SCAN", "starting_structure": "a measured one from the Crystallography Open Database"}, "ground_state": {"method": "r²SCAN", "program": "dft", "energy_above_hull_meV_per_atom": 0, "magnetic_order": "none"}, "notes_on_the_results": {"notes": ["Without the coupling, neither edge is a threefold level that lies clear of the other bands, so no split-off energy is given.", "Spins at the valence edge: the band's two branches lie within 1 meV of each other. The edge is a valley away from the k-points at which time reversal makes them meet, so it has no linear coefficient.", "Spins at the conduction edge: the band's two branches lie within 1 meV of each other. Near Γ they have no splitting that is linear in k, or one with a coefficient under 0.05 eV Å.", "The remaining notes are on the crystal's structure and ground state.", "Learned potentials relaxed some other structures of this formula and put them higher, and DFT didn't calculate them, so one may still be lower."]}, "run_times": {"this_property": ["r²SCAN+SOC single point with band energies (14 atoms, 75 k-points, with a search for the band edges over many further k-points): 20 s on 16 vCPUs (AMD EPYC)."]}}